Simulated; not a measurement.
{"formula": "WTe2", "space_group": "P6_3/mmc", "property": "point defect", "of": {"defect": "F on Te's site"}, "method": {"name": "r²SCAN+rVV10 supercell at one k-point, searched from several starting structures in PBEsol, corrected for its size, and set against HSE06's band edges", "program": "VASP 6.6.1, with our DFT code for the band edges and the permittivity, and pydefect 0.10.1 for the correction", "known_error": "Twenty donors' levels were 0.15 eV from measured ones on average, but the seven deeper than 0.1 eV were 0.4 off and the worst 1.4; formation energies were 0.5 eV off for Schottky and Frenkel pairs, nearly all in halides, and a like calculation of neutral oxygen vacancies was 0.8 eV off."}, "notes": ["Charges from +1 to −3 were calculated, in a supercell of 54 atoms whose images lie 10.6 Å apart. There, at one mean-value k-point, away from Γ, VASP relaxed 18 defect structures with PBEsol, and then, with r²SCAN+rVV10, the best at each charge that the defect held. A relaxation stops, often at its first step in the second functional, once it is predicted to gain under 4 meV more in the first or 8 meV in the second, and that gain is counted. One that runs out of steps may have up to 50 meV left. The size correction (after Kumagai and Oba) uses a static permittivity of 8.3 to 18.5 by axis.", "F₂ is taken as no richer than at 1000 K and 1 bar, and all else is at 0 K.", "The remaining notes are on the crystal's structure and ground state.", "A real form can lie above another if it is made at high pressure or temperature. DFT can also misrank two forms, as r²SCAN puts rutile above anatase, and hcp Co above bcc.", "Without spin–orbit coupling, a narrow gap in r²SCAN+rVV10 of a compound of Sb, Te, Hg or Tl can be too wide as well as too narrow.", "With spin–orbit coupling a gap in r²SCAN+rVV10 is usually too narrow, so it needn't be nearer the real one than the gap without."], "caution": "Some of these results are doubtful; see the notes after them.", "values": {"host_band_gap_eV": 1.24, "stable_charges": [1, 0, -1], "transition_levels": [{"charges": "+1/0", "above_valence_band_eV": 0.71, "below_conduction_band_eV": 0.53, "kind": "electron localised at the defect"}, {"charges": "0/-1", "above_valence_band_eV": null, "below_conduction_band_eV": null}], "formation_energy_with_fermi_level_at_valence_band_top_eV": {"+1": 1.74, "0": 2.45, "-1": 3.48, "-2": 5.11, "-3": 6.61}, "formation_energy_with_fermi_level_in_mid_gap_eV": 2.36, "growth_for_these_energies": {"favours_the_defect": "most", "chemical_potentials_from_elements_at_0_K_eV": {"F": -3.39, "Te": -0.13}, "in_equilibrium_with": ["elemental W", "solid WF₆ from the Materials Project"]}, "unpaired_electrons": {"+1": 0, "0": 1, "-1": 0}, "capture_of_a_carrier": {"charge_before": 0, "captures": "hole", "zero_phonon_line_eV": 0.71, "relaxation_energy_eV": 0.35, "mean_phonon_energy_meV": 14, "huang_rhys_factor": 25.6, "classical_barrier_to_nonradiative_capture_eV": 0.09, "emission_peak_if_radiative_eV": 0.35, "emission_width_at_300_K_eV": 0.32}}, "structure": {"cell": {"a": 3.539, "c": 14.212}, "sites": [["W", "2c", "1/3", "2/3", 0.25], ["Te", "4f", "1/3", "2/3", 0.6234]], "relaxed_in": "r²SCAN+rVV10", "starting_structure": "a calculated one from the Materials Project"}, "ground_state": {"method": "r²SCAN+rVV10", "program": "our DFT code", "energy_above_hull_meV_per_atom": 30, "magnetic_order": "none"}, "notes_on_the_results": {"notes": ["Aligned by the mean electrostatic potential, HSE06's valence-band top lies 0.16 eV below r²SCAN+rVV10's, and its conduction-band bottom 0.11 eV above r²SCAN+rVV10's, whose gap is 0.97 eV with the supercell's settings. These values leave out spin–orbit coupling, which narrows the ground state's gap by 0.19 eV. Unless it is said below, a deep level stays put while those edges move, so its depth changes by that edge's shift.", "At the level (+1/0) the electron is localised on a single W (one with 1 F and 5 Te neighbours). Its energy is taken from the orbital that it fills, in the distorted cell with that orbital empty, since r²SCAN would spread it out, and moves with the conduction-band bottom from r²SCAN to HSE06. The level (0/−1) isn't settled, since if the localised electron comes out too deep, it comes out too near the conduction band. The crossing (+1/−1) doesn't depend on that, and lies 0.87 eV above the valence-band top.", "At a charge of +1, it has 3 W at 2.26 Å, where Te had 3 W at 2.72 Å, and lies 0.7 Å off the site. At a charge of −1, it has 2 W at 2.20 Å, where Te had 3 W at 2.72 Å (of which 1 W is now 3.04 Å away), and lies 0.5 Å off the site. At a charge of 0 the defect has the localised electron. 55% of its orbital is on one W. The W's bond to F, of 2.27 Å, lengthens by 0.64 Å, and its 5 bonds to Te, of 2.71 to 2.74 Å, shorten by 0.03 Å. The W moves 0.27 Å relative to those neighbours.", "At a charge of 0 the defect can capture a hole from the valence-band top, which frees 0.71 eV. The atoms then move, by 4.7 amu^½ Å in mass-weighted distance, and give 0.35 eV to phonons, so the emission peaks at 0.35 eV. By the forces that set off that motion, the phonons' mean energy is 14 meV, and so the Huang–Rhys factor is 26. That makes the band 0.16 eV wide at half its height in the cold, and 0.32 eV at 300 K. The two states' parabolas cross 0.09 eV up, which is the classical barrier to capture without light. Any error in HSE06's gap passes into these energies. Stiff modes rule the phonons' mean energy, so the Huang–Rhys factor is a lower bound. In our tests in GaN, this method's emission peaks were 0.15 to 0.9 eV too low.", "These numbers aren't settled, and are only for information. Counted from the valence-band top, the runs put the level (0/−1) at 1.03 eV.", "At a charge of −2 and −3, where it isn't stable, the last carriers may be the band's own, which only so small a cell holds near the defect. The charge 0 is stable by only 0.16 eV, which is within this method's error, so it may not be stable at all. Only the nearest neighbours are listed, so longer bonds may be left out.", "The remaining notes are on the crystal's structure and ground state.", "The crystal lies 30 meV per atom above another structure of this formula, one from the Materials Project in space group Pmn2_1."]}, "run_times": {"this_property": ["Our DFT code, r²SCAN single point, 2 runs (6 atoms): 4 s (98 k-points) and 4 s (363 k-points) on 4 vCPUs (AMD EPYC 9R45).", "Our DFT code, r²SCAN single point with band energies, 4 runs (6 atoms): from 4 s (98 k-points, bands at 24 k-points) to 9 s (128 k-points, bands at 4 k-points) on 4 vCPUs, summing to 25 s.", "Our DFT code, HSE06 single point with band energies (6 atoms, 128 k-points, bands at 2 k-points): 77 s on 16 vCPUs (Intel Xeon).", "Our DFT code, r²SCAN DFPT Γ-point phonons, permittivity and Born charges with their ground state (6 atoms, 243 k-points, further k-points of its own for the field's response): 71 s on 4 vCPUs (AMD EPYC 9R45).", "pydefect, finite-size charge corrections, 22 runs: 2 to 4 s each on 4 vCPUs (Intel Xeon), summing to 59 s.", "Its runs, timed or not, include those on the perfect crystal, and any on an element, but not those behind its hull of competing phases."]}}